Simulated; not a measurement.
{"formula": "PbS", "space_group": "Cmcm", "property": "surface energy and band edges", "of": {"face": "(1 3 1)", "termination": "Pb, with S at 0.12 Å beneath it as cut"}, "method": {"name": "r²SCAN+rVV10 on a slab, with HSE06 for the band edges that are marked so", "program": "dft", "known_error": "In our tests on ten faces, ionisation energies were on average 0.4 eV off in HSE06 and 0.8 in r²SCAN, and up to 1.1 and 1.7 too low (MgO), and seven faces' affinities 0.3 and 0.4 eV off on average, and up to 0.9 and 1.2; the surface energy is untested."}, "notes": ["Layers, chains or molecules can stay where the learned potential left them, with forces under the limit, so the outer atoms' moves are unsure.", "The cut breaks 9.2 Pb–S (2.97 Å) bonds per nm², for the two new faces together.", "The slab is bare and stoichiometric. A learned potential (PET-OMat) chose its cut and starting positions, from which r²SCAN+rVV10 relaxed it, with its middle held. A reconstruction may have been missed.", "The remaining notes are on the crystal's structure and ground state.", "Without spin–orbit coupling, the gap in r²SCAN+rVV10 of a compound of Pb, Bi or Po can be far wider than the real one, as it is in PbTe and Bi₂Te₃.", "With spin–orbit coupling a gap in r²SCAN+rVV10 is usually too narrow, so it needn't be nearer the real one than the gap without."], "caution": "Some of these results are doubtful; see the notes after them.", "values": {"surface_energy_J_per_m2": 0.41, "ionisation_energy_eV": 4.95, "electron_affinity_eV": 3.62, "ionisation_energy_hse06_eV": 5.07, "electron_affinity_hse06_eV": 3.46, "gap_at_face_eV": 1.33, "tensile_surface_stress_averaged_over_directions_N_per_m": 0.2, "outer_atoms_move_out_from_slab_middle_A": {"Pb": -0.14}}, "measured": ["Measured on PbS (Fm-3m): electron affinity 4.6 eV (300 K).", "Measured on PbS (Fm-3m): ionisation energy 5 eV (photoemission threshold)."], "structure": {"cell": {"a": 4.131, "b": 11.734, "c": 4.258}, "sites": [["Pb", "4c", 0, 0.1275, 0.25], ["S", "4c", 0, 0.3562, 0.25]], "relaxed_in": "r²SCAN+rVV10", "starting_structure": "a calculated one from the Materials Project", "slab": {"atoms": 40, "thickness_A": 23.6, "surface_cell": {"a": 5.93, "b": 7.54, "gamma": 102.4}}}, "ground_state": {"method": "r²SCAN+rVV10", "program": "dft", "energy_above_hull_meV_per_atom": 19, "magnetic_order": "none"}, "notes_on_the_results": {"notes": ["The final run, on a finer mesh than the relaxation's, leaves forces of up to 0.13 eV/Å, so the moves are rough.", "The values leave out spin–orbit coupling, which takes the crystal's gap from 1.33 to 1.05 eV, and can move both band edges.", "The remaining notes are on the crystal's structure and ground state.", "The crystal lies 19 meV per atom above another structure of this formula, a measured one (COD 9013402) in space group Fm-3m."]}, "run_times": {"this_property": ["The learned potential PET-OMat, first guess at the structure, which DFT may not use (4 atoms): 8 s on 4 vCPUs (AMD EPYC).", "The learned potential PET-OMat, screening and relaxations of candidate slabs, 3 runs (at most 128 atoms): from 29 s (1 face) to 60 s (12 faces) on 16 vCPUs (AMD EPYC), summing to 2.3 min.", "r²SCAN+rVV10 relaxation in a fixed cell (12 atoms, 16 k-points, cell with vacuum, 4 steps): 15 s on 4 vCPUs (AMD EPYC).", "r²SCAN+rVV10 relaxation in a fixed cell, 5 runs (cell with vacuum): from 9 s (16 atoms, 16 k-points, 4 steps) to 21 s (40 atoms, 9 k-points, 4 steps) on 16 vCPUs (AMD EPYC), summing to 83 s.", "r²SCAN+rVV10 single point, 7 runs: from 5 s (4 atoms, 5×5×5 k-mesh) to 19 s (24 atoms, 6 k-points, cell with vacuum) on 4 vCPUs (AMD EPYC), summing to 65 s.", "r²SCAN+rVV10 single point, 5 runs (cell with vacuum): from 9 s (28 atoms, 6 k-points) to 22 s (32 atoms, 16 k-points) on 16 vCPUs (AMD EPYC), summing to 76 s.", "r²SCAN+rVV10 single point with band energies, 3 runs (cell with vacuum): from 11 s (16 atoms, 25 k-points, bands at 39 k-points) to 40 s (32 atoms, 16 k-points, bands at 29 k-points) on 16 vCPUs, summing to 88 s.", "r²SCAN+rVV10 single point with band energies, 2 runs (4 atoms, bands at 1 k-point): 5 s (75 k-points) and 6 s (300 k-points) on 4 vCPUs (AMD EPYC).", "HSE06 single point with band energies (4 atoms, 300 k-points, bands at 9 k-points): 22 s on 16 vCPUs (AMD EPYC).", "HSE06 single point, 3 runs (cell with vacuum): from 42 s (12 atoms, 9 k-points) to 7.0 min (28 atoms, 6 k-points) on 16 vCPUs, summing to 12 min.", "Together these used 5.1 vCPU-hours.", "These runs were for 3 cuts of its faces together."]}}